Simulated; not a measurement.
{"formula": "TlLaCu2F8", "space_group": "I422", "property": "band gap", "method": {"name": "HSE06, without phonons or spin–orbit coupling, but for the values that name the coupling", "program": "dft", "known_error": "In our tests on 44 magnetic insulators of 3d metals, HSE06 missed the measured gap, mostly an edge of absorption, by 0.7 eV on average, and was usually too wide."}, "notes": ["The least direct gap is taken within one spin.", "HSE06's band edges were sought on its k-mesh, at points where the ground state's bands lie at or near their edges, and where its own levels pointed to a narrower gap. So a place that symmetry doesn't fix is usually taken from those bands, and is only rough.", "Excitations within a partly filled d shell can absorb light far below this gap.", "That is with the moments along c, and is only an estimate, since a magnet's band edges may be other states in the two methods.", "Coordinates of k are in the reciprocal axes of the conventional cell.", "The remaining notes are on the crystal's structure and ground state.", "r²SCAN can choose the wrong magnetic order, or give one to a crystal that really has none."], "caution": "The crystal's structure or ground state is in some doubt; see the notes after the results.", "structure": {"cell": {"a": 5.922, "c": 10.622}, "sites": [["Tl", "2a", 0, 0, 0], ["La", "2b", 0, 0, 0.5], ["Cu", "4d", 0, 0.5, 0.25], ["F", "16k", 0.1347, 0.3131, 0.6276]], "relaxed_in": "r²SCAN", "starting_structure": "a calculated one, made by putting other elements into a structure from the Materials Project or the Crystallography Open Database and relaxing it with the learned potential PET-OMat"}, "values": {"band_gap_eV": 3.99, "gap_type": "between opposite spins", "valence_top_at": "near k = (0.33, 0.33, 1)", "conduction_bottom_at": "zone-boundary point k = (0.5, 0.5, 0)", "least_direct_gap_eV": 4.02, "least_direct_gap_at": "zone-boundary point k = (0.5, 0.5, 0)", "band_gap_with_spin_orbit_eV": 3.98, "sizes_of_the_largest_moments_within_atomic_spheres_μB": {"Cu": 0.81}}, "ground_state": {"method": "r²SCAN", "program": "dft", "energy_above_hull_meV_per_atom": 47, "band_gap_eV": 1.99, "band_gap_with_spin_orbit_eV": 1.98, "magnetic_order": "ferromagnetic", "kind_of_order_is_decided_in_this_method": false}, "notes_on_the_results": {"notes": ["The valence top is in the majority spin, and the conduction bottom in the other.", "At their nearest, the two edges' k-points lie 0.25 Å⁻¹ apart.", "The gap with spin–orbit coupling is HSE06's, less the 0.01 eV that the coupling takes from the gap in r²SCAN on this structure.", "The remaining notes are on the crystal's structure and ground state.", "The magnetic order is undecided, since the lowest states are too close to rank with confidence.", "The gap depends on the order: in r²SCAN and on the same k-points, another state, with opposed spins and no net moment, has a gap that is 0.10 eV wider."]}, "run_times": {"this_property": ["HSE06 single point with band energies (12 atoms, 75 k-points, bands at 6 k-points, spin-polarised): 1.7 min on 16 vCPUs (Intel Xeon)."]}}